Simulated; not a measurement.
{"formula": "Cd2SeS", "space_group": "P3m1", "property": "point defect", "of": {"defect": "S on Cd's site", "site": ["Cd", "1b", "1/3", "2/3", 0.4787]}, "method": {"name": "r²SCAN+rVV10 supercell at one k-point, searched from several starting structures in PBEsol, corrected for its size, and set against HSE06's band edges", "program": "VASP 6.6.1, with our DFT code for the band edges and the permittivity, and pydefect 0.10.1 for the correction", "known_error": "This sort of defect wasn't checked systematically, but donors' levels deeper than 0.1 eV were 0.4 eV from measured ones on average, and anion vacancies' 0.6 eV; formation energies were 0.5 eV off for Schottky and Frenkel pairs, nearly all in halides, and a like calculation of neutral oxygen vacancies was 0.8 eV off."}, "notes": ["Charges from +4 to −2 were calculated, in a supercell of 48 atoms whose images lie 10.9 Å apart. There, at one mean-value k-point, away from Γ, VASP relaxed 28 defect structures with PBEsol, and then, with r²SCAN+rVV10, the best at each charge that the defect held. A relaxation stops, often at its first step in the second functional, once it is predicted to gain under 4 meV more in the first or 8 meV in the second, and that gain is counted. One that runs out of steps may have up to 50 meV left. The size correction (after Kumagai and Oba) uses a static permittivity of 9.1 to 9.6 by axis. Of two sites it is on the one that is lowest at a charge of +4, by 0.30 eV in PBEsol. Its other charges were started only there, and on another site its levels may differ.", "The remaining notes are on the crystal's structure and ground state.", "The gap in r²SCAN+rVV10 is typically 20 to 30% too narrow, by our tests."], "caution": "Some of these results are doubtful; see the notes after them.", "structure": {"cell": {"a": 4.227, "c": 6.896}, "sites": [["Cd", "1a", 0, 0, 0], ["Cd", "1b", "1/3", "2/3", 0.4787], ["Se", "1a", 0, 0, 0.6162], ["S", "1b", "1/3", "2/3", 0.111]], "relaxed_in": "r²SCAN+rVV10", "starting_structure": "a calculated one from the Materials Project"}, "values": {"host_band_gap_eV": 1.73, "stable_charges": [2, 1, 0, -1, -2], "transition_levels": [{"charges": "+2/+1", "above_valence_band_eV": 0.15, "below_conduction_band_eV": 1.59}, {"charges": "+1/0", "above_valence_band_eV": 0.56, "below_conduction_band_eV": 1.18}, {"charges": "0/-1", "above_valence_band_eV": 1.12, "below_conduction_band_eV": 0.61}, {"charges": "-1/-2", "above_valence_band_eV": 1.5, "below_conduction_band_eV": 0.23}], "formation_energy_with_fermi_level_at_valence_band_top_eV": {"+2": 1.35, "+1": 1.5, "0": 2.06, "-1": 3.18, "-2": 4.68}, "formation_energy_with_fermi_level_in_mid_gap_eV": 2.06, "growth_for_these_energies": {"favours_the_defect": "most", "chemical_potentials_from_elements_at_0_K_eV": {"S": -0.12, "Cd": -1.45}, "in_equilibrium_with": ["the phases into which the crystal would decompose, in its place", "elemental Se", "solid CdS from the Materials Project", "solid CdSe from the Materials Project"]}, "opposite_growth": {"chemical_potentials_from_elements_at_0_K_eV": {"S": -1.57, "Cd": 0.0}, "in_equilibrium_with": ["the phases into which the crystal would decompose, in its place", "elemental Cd", "solid CdS from the Materials Project"], "adds_to_formation_energy_eV": 2.91}, "unpaired_electrons": {"+2": 0, "+1": 1, "0": 0, "-1": 1, "-2": 0}, "capture_of_a_carrier": {"charge_before": -1, "captures": "hole", "zero_phonon_line_eV": 1.12, "relaxation_energy_eV": 0.62, "mean_phonon_energy_meV": null, "huang_rhys_factor": null, "classical_barrier_to_nonradiative_capture_eV": null, "emission_peak_if_radiative_eV": 0.5, "emission_width_at_300_K_eV": 0.43}}, "ground_state": {"method": "r²SCAN+rVV10", "program": "our DFT code", "energy_above_hull_meV_per_atom": 7, "magnetic_order": "none"}, "notes_on_the_results": {"notes": ["Aligned by the mean electrostatic potential, HSE06's valence-band top lies 0.30 eV below r²SCAN+rVV10's, and its conduction-band bottom 0.25 eV above r²SCAN+rVV10's, whose gap is 1.18 eV with the supercell's settings. Unless it is said below, a deep level stays put while those edges move, so its depth changes by that edge's shift.", "At a charge of +2, it has 3 Se at 2.29 to 2.36 Å, where Cd had 1 S at 2.54 Å and 3 Se at 2.62 Å (of which 1 S is now 2.88 Å away). At a charge of +1, with one unpaired electron and 76% of the atoms' spin on one S and one Se, it has 2 Se at 2.28 Å, where Cd had 1 S at 2.54 Å and 3 Se at 2.62 Å (of which 1 Se is now 2.93 Å away and 1 S is now 2.82 Å away), and lies 0.5 Å off the site. At a charge of 0, it has 2 Se at 2.42 Å and 1 S at 2.45 Å, where Cd had 1 S at 2.54 Å and 3 Se at 2.62 Å (of which 1 Se is now 3.32 Å away), and lies 0.9 Å off the site. At a charge of −1, with one unpaired electron and 83% of the atoms' spin on two S and one Se, it has 1 S at 2.02 Å, where Cd had 1 S at 2.54 Å and 3 Se at 2.62 Å (of which 3 Se are now 2.94 to 4.03 Å away), and lies 2.1 Å off the site, and one S atom has moved 1.0 Å off its site. At a charge of −2, it has 1 S at 2.10 Å and 1 Cd at 2.49 Å, where Cd had 1 S at 2.54 Å and 3 Se at 2.62 Å (of which 3 Se are now 3.03 to 3.59 Å away), and lies 1.9 Å off the site, and one S atom has moved 1.0 Å away from the defect's site.", "These energies put the crystal 7 meV per atom above its competing phases of other formulas, which is within the functional's error, so it is taken as level with them, which narrows the chemical potentials' range or fixes them.", "At a charge of −1 the defect can capture a hole from the valence-band top, which frees 1.12 eV. The atoms then rearrange, by 15.8 amu^½ Å in mass-weighted distance, and give 0.62 eV to phonons, so the emission peaks at 0.50 eV. Of that relaxation, 0.09 eV is the correction for the cell's size, mostly for the ions' polarisation beyond it. The motion and its forces are only those within the cell. An atom moves by 1.5 Å or more, so that distance is too long if a like site lies nearer. By the forces that set off that motion, the phonons' mean energy is 15 meV, and so the Huang–Rhys factor is 40. That makes the band 0.23 eV wide at half its height in the cold, and 0.43 eV at 300 K. The two states' parabolas cross 0.10 eV up, which is the classical barrier to capture without light. Any error in HSE06's gap passes into these energies. One pair of parabolas doesn't describe so long a move, so the phonons' energy, the Huang–Rhys factor and the barrier can't be trusted. In our tests in GaN, this method's emission peaks were 0.15 to 0.9 eV too low.", "That near the valence-band top, and at so high a charge, (+2/+1) may not lie in the gap at all, given the error of the correction for the cell's size. That near the conduction-band bottom, and at so high a charge, (−1/−2) may not lie in the gap at all, given the error of the correction for the cell's size.", "The level (+2/+1) lies inside r²SCAN's own valence band, and would leave the gap if it moved with that edge to HSE06's. The level (−1/−2) lies inside r²SCAN's own conduction band, and would leave the gap if it moved with that edge to HSE06's. At a charge of −1 it has moved so far that it is really an interstitial beside a vacancy. Only the nearest neighbours are listed, so longer bonds may be left out."]}, "run_times": {"this_property": ["Our DFT code, r²SCAN single point, 2 runs (4 atoms): 7 s (144 k-points) and 11 s (450 k-points) on 4 vCPUs (AMD EPYC).", "Our DFT code, r²SCAN single point with band energies, 3 runs (4 atoms): from 7 s (144 k-points, bands at 3 k-points) to 11 s (240 k-points, bands at 4 k-points) on 4 vCPUs (AMD EPYC), summing to 28 s.", "Our DFT code, HSE06 single point (4 atoms, 196 k-points): 14 s on 16 vCPUs (AMD EPYC).", "Our DFT code, r²SCAN DFPT Γ-point phonons, permittivity and Born charges with their ground state (4 atoms, 243 k-points, further k-points of its own for the field's response): 39 s on 16 vCPUs (AMD EPYC).", "pydefect, finite-size charge corrections, 27 runs: 2 to 3 s each on 4 vCPUs (AMD EPYC), summing to 78 s.", "Its runs, timed or not, include those on the perfect crystal, and any on an element, but not those behind its hull of competing phases."]}}